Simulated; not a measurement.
{"formula": "ZnIn3", "space_group": "Pnma", "property": "optical response and colour of a metal", "method": {"name": "r²SCAN", "program": "dft", "known_error": "In our tests on 21 metals, its reflectance near 633 nm missed the measured one by 4 percentage points in the median, but by 19 to 28 in copper, TiN and AuAl₂, and in an earlier test by 38 in VN."}, "notes": ["The spectrum is that of independent particles, without local fields or spin–orbit coupling. The free electrons' damping isn't calculated, but taken as 0.1 eV. The transitions between bands are smeared by 0.1 eV, and their lifetimes, which would smooth peaks and dips, are left out.", "A reflectance is a flat surface's at normal incidence, and the colour is that of its mirror reflection in daylight. They and ε are means over polarisations. The film is free-standing and has that mean ε, and the sunlight is AM1.5G. The sphere is far smaller than the wavelength, and a value for a range is a mean over photon energy.", "The lowest plasmon is taken as the first energy at which ε₁ rises through zero with an ε₂ under 2, or under 5 if that zero is sharp. The strongest peak of energy loss can lie far higher. Over 8 eV ε₁ often grazes zero, so the plasmon can be many eV wide, and another zero could have counted. Its energy hasn't been tested against measurement."], "caution": "The crystal's structure or ground state is in some doubt; see the notes after the results.", "values": {"unscreened_plasma_energy_of_free_electrons_eV": 7.36, "least_unscreened_plasma_energy_over_polarisations_eV": 7.23, "polarisation_of_plasmon_and_onset": "none, as they are those of the mean ε", "lowest_plasmon_eV": 11.21, "interband_onset_eV": null, "reflectance_percent": {"450 nm": 87, "550 nm": 88, "633 nm": 88, "650 nm": 88}, "permittivity_at_633_nm": {"ε1": -40, "ε2": 18}, "interband_ε2": {"0.5 eV": 194, "0.75 eV": 112, "1 eV": 70, "1.25 eV": 58, "1.5 eV": 38, "2 eV": 17, "3 eV": 5.7, "5 eV": 1.3}, "plasmonic_quality_−ε1/ε2_at_633_nm": 2.2, "colour_CIELAB": {"L*": 95, "a*": 0, "b*": 1, "C*": 1}, "sunlight_absorbed_by_an_opaque_piece_percent": 12, "daylight_through_a_10_nm_film_percent": 14, "width_of_hyperbolic_range_eV": 0.0, "absorption_of_a_small_sphere_in_water_um2_per_um3": {"400 to 700 nm": 4.6, "700 to 1350 nm": 1.1}, "mean_interband_ε2_from_800_to_2500_nm": 86}, "structure": {"cell": {"a": 6.455, "b": 8.668, "c": 6.748}, "sites": [["Zn", "4c", 0.146, 0.25, -0.0001], ["In", "4c", 0.0724, 0.25, 0.5754], ["In", "8d", 0.1445, 0.5515, 0.8016]], "relaxed_in": "r²SCAN", "starting_structure": "a calculated one from the Alexandria database"}, "ground_state": {"method": "r²SCAN", "program": "dft", "energy_above_hull_meV_per_atom": 49, "magnetic_order": "none"}, "notes_on_the_results": {"notes": ["The free electrons' plasma energy is 7.36 eV (7.6 along a, 7.2 along b and 7.3 along c). With the transitions between bands, the lowest plasmon lies at 11.21 eV, where the mean ε₁ rises through zero and ε₂, with the free electrons' part, is 0.21.", "The mean ε₂ of the transitions between bands is already over 1 at 0.3 eV, the lowest energy that is looked at, so no onset is given. A clear window, in which it stays under 1 just above the plasmon, is looked for only where the plasmon lies under 5 eV.", "At 633 nm, depending on the polarisation, it reflects 85% along a, 89% along b and 89% along c, a contrast of 4 points.", "The absorption of a small sphere of it in water has no strong, clear peak between 0.5 and 5 eV, but rises to 89 μm² per μm³ by 5 eV. The sphere's plasmon needs ε₁ near −3.5 and a small ε₂.", "The remaining notes are on the crystal's structure and ground state.", "The crystal's relaxation moved far from the starting structure."]}, "run_times": {"this_property": ["r²SCAN single point with independent-particle optics (16 atoms, 160 k-points, 80-point k-mesh for the optics, 214 bands, k·p interpolation between the k-points): 6.9 min on 4 vCPUs (Intel Xeon)."]}}